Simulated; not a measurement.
{"formula": "Sr4Bi2N", "space_group": "I4/mmm", "property": "Bader charges", "method": {"name": "r²SCAN+rVV10, with Bader's analysis of the density", "program": "our DFT code", "known_error": "In our tests on over 100 crystals, our DFT code's and VASP's mean charges of an element differed by 0.01 e in the median, and by about 0.3 e at most, in perchlorates, where our DFT code's match a calculation with all the electrons."}, "notes": ["Sites are numbered by element in the order of the structure's list, and are given only where an element's atoms differ by 0.05 e or more.", "A Bader charge is not an oxidation state: in a salt it's usually smaller, and in an alloy it also counts how the atoms share the space.", "Our own script averages the atoms' charges, and gives any maximum of the density on a bond between two like atoms of a non-metal or metalloid to those atoms.", "Electrons between the atoms, as in an electride, count as an atom's unless the density has a maximum there.", "The values leave out spin–orbit coupling."], "values": {"mean_charges_e": {"Sr": 1.37, "Bi": -1.83, "N": -1.84}, "charges_of_unlike_sites_e": {"Sr1": 1.34, "Sr2": 1.41}, "mean_basin_volumes_Å3": {"Sr": 20.9, "Bi": 59.8, "N": 20.2}}, "structure": {"cell": {"a": 5.107, "c": 17.125}, "sites": [["Sr", "4c", 0, 0.5, 0], ["Sr", "4e", 0, 0, 0.1606], ["Bi", "4e", 0, 0, 0.3603], ["N", "2a", 0, 0, 0]], "relaxed_in": "r²SCAN+rVV10", "starting_structure": "a calculated one from the Open Quantum Materials Database"}, "ground_state": {"method": "r²SCAN+rVV10", "program": "our DFT code", "energy_above_hull_meV_per_atom": 55, "magnetic_order": "none"}, "run_times": {"this_property": ["Our DFT code, r²SCAN+rVV10 single point with Bader charges (7 atoms, 392 k-points): 24 s on 4 vCPUs (Intel Xeon)."]}}